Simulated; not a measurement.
{"formula": "Ni4Cu", "space_group": "I4/m", "property": "optical response and colour of a metal", "method": {"name": "r²SCAN", "program": "dft", "known_error": "In our tests on 21 metals, its reflectance near 633 nm missed the measured one by 4 percentage points in the median, but by 19 to 28 in copper, TiN and AuAl₂, and in an earlier test by 38 in VN."}, "notes": ["The spectrum is that of independent particles, without local fields or spin–orbit coupling. The free electrons' damping isn't calculated, but taken as 0.1 eV. The transitions between bands are smeared by 0.1 eV, and their lifetimes, which would smooth peaks and dips, are left out.", "A reflectance is a flat surface's at normal incidence, and the colour is that of its mirror reflection in daylight. They and ε are means over polarisations. The film is free-standing and has that mean ε, and the sunlight is AM1.5G. The sphere is far smaller than the wavelength, and a value for a range is a mean over photon energy.", "r²SCAN puts the filled d bands of Cu too high, so any transitions from them begin too low, in a true metal by some tenths of an eV. These are the figures of the magnetic order that is given, and can change much with that order. The plasma energy and colour can be far off if the moments are false.", "The lowest plasmon is taken as the first energy at which ε₁ rises through zero with an ε₂ under 2, or under 5 if that zero is sharp. The strongest peak of energy loss can lie far higher.", "The remaining notes are on the crystal's structure and ground state.", "r²SCAN can give a metal moments that are too large, or that the real one lacks, and can choose the wrong order."], "structure": {"cell": {"a": 5.523, "c": 3.501}, "sites": [["Ni", "8h", 0.1978, 0.4005, 0], ["Cu", "2a", 0, 0, 0]], "relaxed_in": "r²SCAN", "starting_structure": "a calculated one from the Alexandria database"}, "values": {"unscreened_plasma_energy_of_free_electrons_eV": 6.0, "polarisation_of_plasmon_and_onset": "none, as they are those of the mean ε", "lowest_plasmon_eV": 4.97, "interband_onset_eV": null, "width_of_clear_window_above_plasmon_eV": 0.0, "reflectance_percent": {"450 nm": 65, "550 nm": 69, "633 nm": 71, "650 nm": 71}, "permittivity_at_633_nm": {"ε1": -15, "ε2": 20}, "interband_ε2": {"0.5 eV": 105, "0.75 eV": 74, "1 eV": 42, "1.25 eV": 35, "1.5 eV": 27, "2 eV": 19, "3 eV": 9.7, "5 eV": 3.9}, "plasmonic_quality_−ε1/ε2_at_633_nm": 0.74, "colour_CIELAB": {"L*": 86, "a*": 0, "b*": 3, "C*": 3}, "sunlight_absorbed_by_an_opaque_piece_percent": 26, "daylight_through_a_10_nm_film_percent": 22, "width_of_hyperbolic_range_eV": 0.0, "absorption_of_a_small_sphere_in_water_um2_per_um3": {"400 to 700 nm": 16, "700 to 1350 nm": 3.2}, "mean_interband_ε2_from_800_to_2500_nm": 53}, "ground_state": {"method": "r²SCAN", "program": "dft", "energy_above_hull_meV_per_atom": 35, "magnetic_order": "ferromagnetic"}, "notes_on_the_results": {"notes": ["With the transitions between bands, the lowest plasmon lies at 4.97 eV, where the mean ε₁ rises through zero and ε₂, with the free electrons' part, is 3.9. With such a loss a zero counts only if its width is under a fifth of its energy, and this one's width is 0.92 eV. By axis, the lowest plasmons are: 4.97 eV across c and 4.98 eV along c.", "Up to 8 eV, the mean ε₂ of the transitions between bands has a local peak of 8.2 at 6.0 eV. It is already over 1 at 0.3 eV, the lowest energy that is looked at, so no onset is given. It is over 1 at the plasmon, so no clear window, in which it would stay under 1, opens there.", "Between 0.5 and 5 eV, a small sphere of it in water absorbs with its most prominent peak at 4.64 eV, where its cross-section for each volume is 107 μm² per μm³ and ε is −2.1 + 4.1i. The sphere's plasmon needs ε₁ near −3.5 and a small ε₂."]}, "run_times": {"this_property": ["r²SCAN single point with independent-particle optics (5 atoms, 2,048 k-points, 1,024-point k-mesh for the optics, 89 bands, k·p interpolation between the k-points, spin-polarised): 2.5 min on 4 vCPUs (AMD EPYC)."]}}